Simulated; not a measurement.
{"material": "amorphous B₀.₅Mg₀.₅O₀.₉₁N₀.₂₃ on 4H-SiC", "family": "amorphous insulators on GaN and silicon carbide", "design": {"channel": "4H-SiC", "host": "B", "guest": "Mg", "share": 0.5, "nitrogen": 0.2}, "what": "one cell of amorphous B₀.₅Mg₀.₅O₀.₉₁N₀.₂₃", "formula": "Mg32B32N14O59", "method": "Quenched from the melt with the learned potential PET-MAD, which also gave the vibrations, and relaxed with its cell in r²SCAN (our DFT code). The gap with vibrations is from one snapshot, so its difference from the gap at rest is noisy. A gap is at Γ. It passes over one filled level for every 20 anions, and up to as many empty ones that are spread over fewer than ten atoms. The optical permittivity is from r²SCAN in VASP.", "check_against_measurements": {"summary": "Barriers for holes were compared with 18 photoemission values from three groups, mostly of simple oxides on GaN. A change of insulator within one group's values was 0.63 eV off, against 1.03 eV for predicting no change, but among the metal oxides alone it was hardly better than predicting no change. Barriers for electrons failed the same check (1.6 eV off, no better than no change), and oxynitrides, the interface's own dipole and the other properties are unchecked.", "properties": {"barrier for holes": {"bar": "missed, with an error in a change of 0.63 eV, where 0.5 was allowed and predicting no change gives 1.03", "least_change_taken_as_resolved": "0.65 eV"}}, "failed": {"barrier for electrons": "an error in a change of 1.63 eV, against a bar of 0.50 and 1.60 for predicting no change"}}, "known_limit": "Against 12 measured cases on GaN and SiC, ten of this method's conduction edges were within about 0.8 eV, as often high as low. MgO's was about 3 eV too low, and that of an oxide of Al and Ti 1.5 eV too high. So a change in the barrier for electrons between insulators was no better than predicting none.", "caveats": ["By our own rule, a cell is partly crystallised if its cations' strongest Bragg peak is over half a perfect crystal's. Glassy ones have 0.15 to 0.4 of it, and some lie between.", "The hybrid's gaps of these glasses can miss those of real films by about 2 eV either way. Silica's is 9.9 eV against a measured 8.9 (Afanas'ev and Stesmans, 2000), and MgO's barriers on GaN are 2.3 eV for holes and 0.1 for electrons, against a measured 1.2 and 2.8 (Supardan and colleagues, 2019)."], "quench_ps": 14.4, "partly_crystallised": false, "density_g_cm3": 2.368, "optical_permittivity_zz": 2.598, "gap_ev": {"r2scan": 4.043, "hse06": 5.043, "dielectric_dependent_pbe0": 7.007, "dielectric_dependent_pbe0_with_vibrations": 6.838}, "cations": {"B": {"anions_around": 2.844, "median_bond_angstrom": 1.382}, "Mg": {"anions_around": 4.812, "median_bond_angstrom": 2.053}}, "largest_force_left_ev_angstrom": 0.046, "structure_from_learned_potential": {"lattice_angstrom": [[11.688, 0.0, 0.0], [0.0, 11.688, 0.0], [0.0, 0.0, 11.688]], "sites_fractional": [["O", 0.0083, 0.3215, 0.3714], ["O", 0.6796, 0.793, 0.8028], ["Mg", 0.7101, 0.1769, 0.0086], ["O", 0.7863, 0.8217, 0.0516], ["O", 0.3746, 0.8939, 0.4012], ["Mg", 0.9622, 0.0648, 0.0779], ["O", 0.2584, 0.6472, 0.5962], ["B", 0.382, 0.2697, 0.6573], ["B", 0.5469, 0.544, 0.1739], ["O", 0.7293, 0.0157, 0.0157], ["N", 0.3862, 0.8009, 0.6233], ["B", 0.1265, 0.9866, 0.4606], ["B", 0.6052, 0.3331, 0.8111], ["Mg", 0.1116, 0.2086, 0.7995], ["N", 0.899, 0.1249, 0.5197], ["O", 0.8699, 0.5699, 0.9653], ["Mg", 0.3553, 0.2522, 0.3955], ["Mg", 0.0808, 0.92, 0.8767], ["N", 0.5906, 0.8473, 0.0269], ["B", 0.9663, 0.5705, 0.0327], ["N", 0.4393, 0.232, 0.5535], ["O", 0.7441, 0.5229, 0.7276], ["Mg", 0.8598, 0.3823, 0.4143], ["O", 0.6416, 0.2585, 0.1484], ["B", 0.5057, 0.447, 0.4199], ["N", 0.3393, 0.4894, 0.8647], ["O", 0.8479, 0.771, 0.6927], ["N", 0.3062, 0.3588, 0.685], ["O", 0.8771, 0.2193, 0.045], ["B", 0.1888, 0.3579, 0.6287], ["O", 0.229, 0.7054, 0.9777], ["Mg", 0.0646, 0.201, 0.4979], ["O", 0.5709, 0.3654, 0.7121], ["B", 0.3598, 0.6868, 0.6461], ["O", 0.2852, 0.1375, 0.993], ["O", 0.5625, 0.6305, 0.2545], ["B", 0.6516, 0.7778, 0.5202], ["Mg", 0.6954, 0.5915, 0.3812], ["B", 0.3971, 0.9967, 0.4537], ["B", 0.7216, 0.3063, 0.2054], ["O", 0.232, 0.945, 0.9605], ["Mg", 0.1007, 0.5848, 0.6402], ["O", 0.437, 0.9326, 0.778], ["B", 0.5932, 0.0588, 0.2731], ["B", 0.9115, 0.6607, 0.217], ["O", 0.2109, 0.3268, 0.8634], ["Mg", 0.9709, 0.826, 0.5857], ["B", 0.7923, 0.1851, 0.5483], ["B", 0.8889, 0.0167, 0.4897], ["O", 0.3085, 0.6736, 0.3645], ["Mg", 0.2209, 0.2325, 0.1272], ["N", 0.4144, 0.8269, 0.1656], ["Mg", 0.6136, 0.2931, 0.5607], ["Mg", 0.8418, 0.5999, 0.6203], ["B", 0.7355, 0.808, 0.7069], ["O", 0.4525, 0.6564, 0.9015], ["B", 0.9044, 0.8378, 0.0708], ["O", 0.0762, 0.5714, 0.9762], ["O", 0.9645, 0.9137, 0.0086], ["O", 0.1585, 0.4516, 0.5691], ["Mg", 0.8642, 0.4549, 0.8155], ["Mg", 0.6026, 0.5322, 0.6448], ["O", 0.1087, 0.0672, 0.3758], ["O", 0.0666, 0.1582, 0.1946], ["O", 0.5247, 0.0477, 0.1914], ["N", 0.4063, 0.4288, 0.3661], ["Mg", 0.5249, 0.8043, 0.8584], ["Mg", 0.974, 0.3029, 0.1953], ["B", 0.4081, 0.581, 0.8236], ["B", 0.3972, 0.4014, 0.2412], ["O", 0.2436, 0.0123, 0.15], ["O", 0.1771, 0.0556, 0.7646], ["Mg", 0.904, 0.6837, 0.8311], ["B", 0.0558, 0.0673, 0.2672], ["O", 0.6374, 0.536, 0.092], ["Mg", 0.251, 0.8311, 0.0904], ["O", 0.998, 0.6698, 0.5294], ["O", 0.9598, 0.3308, 0.8865], ["B", 0.7013, 0.9073, 0.0257], ["Mg", 0.7987, 0.5037, 0.1355], ["B", 0.9478, 0.2316, 0.9496], ["O", 0.1118, 0.2711, 0.6458], ["O", 0.6924, 0.1331, 0.5811], ["O", 0.7875, 0.3012, 0.5364], ["O", 0.12, 0.8725, 0.4516], ["Mg", 0.1263, 0.507, 0.1884], ["B", 0.4347, 0.1247, 0.6136], ["B", 0.9456, 0.629, 0.4324], ["Mg", 0.6746, 0.7073, 0.1241], ["O", 0.4009, 0.1625, 0.7254], ["O", 0.1961, 0.2835, 0.4214], ["O", 0.0582, 0.912, 0.6974], ["Mg", 0.1055, 0.4088, 0.951], ["Mg", 0.2702, 0.521, 0.4513], ["O", 0.4344, 0.6059, 0.7033], ["O", 0.7895, 0.6474, 0.2327], ["B", 0.1289, 0.0001, 0.6752], ["O", 0.3423, 0.3005, 0.22], ["Mg", 0.3744, 0.9856, 0.2462], ["N", 0.4409, 0.0063, 0.5746], ["O", 0.658, 0.0639, 0.3589], ["Mg", 0.6282, 0.9932, 0.5121], ["Mg", 0.3297, 0.0531, 0.8411], ["O", 0.6843, 0.6674, 0.5357], ["O", 0.2632, 0.5987, 0.1784], ["O", 0.9485, 0.7699, 0.155], ["N", 0.637, 0.2994, 0.9126], ["O", 0.886, 0.9111, 0.4673], ["Mg", 0.3448, 0.5825, 0.0268], ["N", 0.807, 0.3649, 0.2468], ["B", 0.124, 0.6817, 0.9418], ["O", 0.862, 0.5471, 0.4469], ["O", 0.1861, 0.7766, 0.2361], ["Mg", 0.2698, 0.7888, 0.4858], ["B", 0.2903, 0.394, 0.8076], ["N", 0.9649, 0.5603, 0.1526], ["N", 0.6024, 0.4585, 0.4757], ["O", 0.1475, 0.4697, 0.346], ["B", 0.5005, 0.8475, 0.0974], ["Mg", 0.4652, 0.7591, 0.3294], ["Mg", 0.0413, 0.8322, 0.2934], ["N", 0.4565, 0.4654, 0.1523], ["O", 0.3803, 0.0872, 0.3839], ["O", 0.5976, 0.821, 0.4282], ["O", 0.1108, 0.3611, 0.1073], ["O", 0.9707, 0.5603, 0.7367], ["O", 0.6804, 0.8575, 0.6076], ["O", 0.053, 0.7494, 0.8808], ["O", 0.1491, 0.0415, 0.5635], ["B", 0.1212, 0.362, 0.38], ["O", 0.9864, 0.982, 0.2368], ["B", 0.2527, 0.0349, 0.0359], ["B", 0.2523, 0.6826, 0.2585], ["B", 0.423, 0.908, 0.663], ["O", 0.0162, 0.1395, 0.9246], ["Mg", 0.5572, 0.3783, 0.0419], ["O", 0.9686, 0.681, 0.3306]]}, "structure_after_r2scan": {"lattice_angstrom": [[11.596, -0.093, -0.021], [-0.093, 11.966, 0.316], [-0.021, 0.316, 11.45]], "sites_fractional": [["O", 0.0001, 0.3256, 0.3817], ["O", 0.7058, 0.7893, 0.8102], ["Mg", 0.7007, 0.1909, 0.0204], ["O", 0.7862, 0.8383, 0.0554], ["O", 0.3652, 0.8977, 0.3949], ["Mg", 0.9462, 0.069, 0.0743], ["O", 0.2582, 0.6405, 0.6001], ["B", 0.4, 0.2539, 0.6649], ["B", 0.543, 0.5557, 0.1683], ["O", 0.734, 0.0306, 0.0214], ["N", 0.3868, 0.7943, 0.6185], ["B", 0.1244, 0.982, 0.4614], ["B", 0.6186, 0.3386, 0.8089], ["Mg", 0.1585, 0.1953, 0.8297], ["N", 0.9055, 0.1223, 0.5384], ["O", 0.8635, 0.5748, 0.9683], ["Mg", 0.3521, 0.2513, 0.3943], ["Mg", 0.0841, 0.9101, 0.878], ["N", 0.5922, 0.8639, 0.0219], ["B", 0.9633, 0.5737, 0.0344], ["N", 0.4429, 0.2227, 0.5521], ["O", 0.7304, 0.5296, 0.7294], ["Mg", 0.8505, 0.3867, 0.419], ["O", 0.6378, 0.2467, 0.1683], ["B", 0.5097, 0.442, 0.4143], ["N", 0.3938, 0.4693, 0.8748], ["O", 0.8481, 0.7574, 0.6721], ["N", 0.3297, 0.3401, 0.7029], ["O", 0.8684, 0.2213, 0.0525], ["B", 0.208, 0.3416, 0.6483], ["O", 0.2333, 0.6939, 0.9531], ["Mg", 0.0699, 0.1964, 0.5135], ["O", 0.5799, 0.3511, 0.7041], ["B", 0.362, 0.6817, 0.645], ["O", 0.2777, 0.1346, 0.948], ["O", 0.5578, 0.6379, 0.2499], ["B", 0.642, 0.7752, 0.5133], ["Mg", 0.6943, 0.5922, 0.3731], ["B", 0.3902, 0.9965, 0.4474], ["B", 0.7128, 0.3091, 0.2136], ["O", 0.2324, 0.9425, 0.9803], ["Mg", 0.1003, 0.5663, 0.6463], ["O", 0.444, 0.9153, 0.7748], ["B", 0.5852, 0.0719, 0.2596], ["B", 0.9117, 0.6649, 0.2135], ["O", 0.2154, 0.3574, 0.8712], ["Mg", 0.9793, 0.8161, 0.5744], ["B", 0.7959, 0.1778, 0.5565], ["B", 0.8894, 0.0183, 0.5074], ["O", 0.3094, 0.6722, 0.3651], ["Mg", 0.2027, 0.2328, 0.1522], ["N", 0.4106, 0.8401, 0.1589], ["Mg", 0.6177, 0.2819, 0.5548], ["Mg", 0.8407, 0.5946, 0.6204], ["B", 0.7413, 0.7978, 0.7002], ["O", 0.4657, 0.6552, 0.8981], ["B", 0.9065, 0.8468, 0.0655], ["O", 0.074, 0.5673, 0.9764], ["O", 0.9658, 0.9254, 0.0008], ["O", 0.1753, 0.4375, 0.591], ["Mg", 0.842, 0.4589, 0.8306], ["Mg", 0.5979, 0.5247, 0.6316], ["O", 0.099, 0.0646, 0.3787], ["O", 0.0429, 0.1622, 0.2041], ["O", 0.5153, 0.054, 0.1777], ["N", 0.4047, 0.4284, 0.3666], ["Mg", 0.5442, 0.8003, 0.8561], ["Mg", 0.9584, 0.3038, 0.2019], ["B", 0.4351, 0.5744, 0.8232], ["B", 0.3948, 0.4064, 0.2384], ["O", 0.242, 0.0654, 0.1424], ["O", 0.1756, 0.0325, 0.7713], ["Mg", 0.8952, 0.6844, 0.8279], ["B", 0.0408, 0.066, 0.271], ["O", 0.6309, 0.5572, 0.0816], ["Mg", 0.2583, 0.8054, 0.0757], ["O", 0.0079, 0.6599, 0.5282], ["O", 0.9433, 0.3472, 0.9004], ["B", 0.7043, 0.9237, 0.0273], ["Mg", 0.7908, 0.5143, 0.1318], ["B", 0.943, 0.2452, 0.9588], ["O", 0.1371, 0.2503, 0.6635], ["O", 0.693, 0.1215, 0.5778], ["O", 0.7902, 0.2919, 0.5447], ["O", 0.1145, 0.8702, 0.4507], ["Mg", 0.1228, 0.5076, 0.1924], ["B", 0.439, 0.1129, 0.6103], ["B", 0.9494, 0.6262, 0.432], ["Mg", 0.6728, 0.7186, 0.1192], ["O", 0.4162, 0.1422, 0.7279], ["O", 0.191, 0.2828, 0.4218], ["O", 0.0552, 0.8983, 0.6957], ["Mg", 0.0903, 0.4069, 0.9537], ["Mg", 0.2728, 0.5165, 0.4575], ["O", 0.4422, 0.6006, 0.6985], ["O", 0.7878, 0.6538, 0.2284], ["B", 0.1284, 0.9853, 0.677], ["O", 0.3363, 0.3099, 0.2177], ["Mg", 0.3627, 0.9933, 0.2366], ["N", 0.4389, 0.9996, 0.5692], ["O", 0.6478, 0.071, 0.3498], ["Mg", 0.6294, 0.9873, 0.503], ["Mg", 0.3381, 0.0264, 0.835], ["O", 0.6678, 0.6651, 0.5227], ["O", 0.2584, 0.6094, 0.173], ["O", 0.9533, 0.7718, 0.1451], ["N", 0.6523, 0.3276, 0.9183], ["O", 0.8789, 0.9187, 0.4786], ["Mg", 0.3463, 0.5769, 0.022], ["N", 0.7957, 0.3767, 0.2476], ["B", 0.1204, 0.674, 0.9351], ["O", 0.8608, 0.5483, 0.449], ["O", 0.1901, 0.7807, 0.233], ["Mg", 0.265, 0.7839, 0.4828], ["B", 0.3178, 0.3888, 0.8188], ["N", 0.9634, 0.5672, 0.1563], ["N", 0.6112, 0.4493, 0.4653], ["O", 0.1431, 0.4724, 0.3574], ["B", 0.4996, 0.8648, 0.0919], ["Mg", 0.4628, 0.7671, 0.3242], ["Mg", 0.0441, 0.8322, 0.284], ["N", 0.4543, 0.4748, 0.1484], ["O", 0.3711, 0.0891, 0.3776], ["O", 0.5934, 0.8303, 0.4205], ["O", 0.1009, 0.3645, 0.1182], ["O", 0.9638, 0.5569, 0.7433], ["O", 0.6711, 0.8441, 0.6075], ["O", 0.0439, 0.7474, 0.8889], ["O", 0.1556, 0.0302, 0.5647], ["B", 0.1144, 0.3634, 0.387], ["O", 0.9822, 0.9774, 0.2343], ["B", 0.2484, 0.0488, 0.026], ["B", 0.2519, 0.6854, 0.2582], ["B", 0.425, 0.8972, 0.6573], ["O", 0.0234, 0.166, 0.9379], ["Mg", 0.5355, 0.4269, 0.9976], ["O", 0.9682, 0.6852, 0.3288]]}, "run_times": ["r²SCAN and HSE06 on the channel's crystal in our DFT code (8 atoms): 8 s on 16 vCPUs (Intel Xeon).", "melt, quench and vibrations of the glass with PET-MAD, 6 runs (137 atoms): 1,331 to 2,767 s each on 4 vCPUs (AMD EPYC, Intel Xeon).", "r²SCAN relaxation of the glass in our DFT code, 6 runs (137 atoms): 206 to 700 s each on 16 vCPUs (AMD EPYC, Intel Xeon).", "levels of the glass in our DFT code, once with HSE06 and twice with dielectric-dependent PBE0, 6 runs (137 atoms): 286 to 802 s each on 16 vCPUs (AMD EPYC, Intel Xeon).", "melt and quench of the insulator on the channel with PET-MAD, 10 runs (307 atoms): 1,260 to 2,042 s each on 16 vCPUs (AMD EPYC).", "r²SCAN relaxation of the stack in our DFT code, 10 runs (403 atoms): 172 to 356 s each on 16 vCPUs (AMD EPYC, Intel Xeon)."]}